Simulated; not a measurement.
{"formula": "Zr2Ta", "space_group": "C2/m", "property": "plasma frequency and Fermi velocity", "method": {"name": "r²SCAN", "program": "The DFT code and BoltzTraP2 26.3.1", "known_error": "In our tests on 28 metals, its plasma frequencies missed the measured ones by 13% in the median and were mostly too high, most of all in the magnets Fe and FeSn, at 1.7 and 2.6 times the measured."}, "notes": ["BoltzTraP2 interpolated the bands from 3302 irreducible k-points. The sums over the Fermi surface are at 300 K, without spin–orbit coupling. The plasma frequency is Drude's, unscreened. All electrons are taken to have one mean free path λ, which isn't calculated. Correlations that make electrons heavier are left out."], "values": {"plasma_frequency_eV": 3.63, "rms_fermi_velocity_1e5_m_per_s": 3.52, "resistivity_times_mean_free_path_1e-16_ohm_m2": 14.3, "lowest_plasma_frequency_eV": 2.81, "highest_plasma_frequency_eV": 4.27, "resistivity_times_mean_free_path_along_best_axis_1e-16_ohm_m2": 10.6, "resistivity_times_mean_free_path_along_worst_axis_1e-16_ohm_m2": 22.1}, "structure": {"cell": {"a": 10.979, "b": 3.492, "c": 7.06, "beta": 106.94}, "sites": [["Zr", "4i", 0.0104, 0, 0.2516], ["Zr", "4i", 0.3143, 0, 0.3757], ["Ta", "4i", 0.3352, 0, 0.9557]], "relaxed_in": "r²SCAN", "starting_structure": "a calculated one from the Alexandria database"}, "ground_state": {"method": "r²SCAN", "program": "dft", "energy_above_hull_meV_per_atom": 106, "magnetic_order": "none"}, "notes_on_the_results": {"notes": ["The plasma frequency is 4.27 eV along b, 3.65 at 4° from c and 2.81 at 4° from the normal to the bc plane, with a root mean square of 3.63. On their own k-mesh, these sums have 0.88 states per eV and atom at the Fermi level.", "The resistivity times λ is 10.6 × 10⁻¹⁶ Ω m² along b, 14.3 along c and 22.1 normal to the bc plane, with a harmonic mean of 14.3."]}, "run_times": {"this_property": ["r²SCAN single point with band energies, 8 runs (6 atoms, 400 k-points): from 9 s (bands at 181 k-points) to 20 s (bands at 1,651 k-points) on 16 vCPUs (AMD EPYC), summing to 1.9 min.", "BoltzTraP2, band interpolation and Boltzmann transport, 3 runs (6 atoms): from 3 s (8 bands, 181 irreducible k-points) to 8 s (9 bands, 1,171 irreducible k-points) on 4 vCPUs (AMD EPYC), summing to 15 s.", "BoltzTraP2, band interpolation and Boltzmann transport (6 atoms, 9 bands, 3,302 irreducible k-points): 93 s on 32 vCPUs (AMD EPYC).", "Together these used 80 vCPU-minutes."]}}